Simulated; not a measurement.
{"formula": "CaB6O10", "space_group": "P2_1/c", "property": "lattice thermal conductivity", "of": {"temperature_K": 600}, "method": {"name": "the phonons' Boltzmann equation with three-phonon, four-phonon and isotope scattering, and wave-like tunnelling between branches, on forces from r²SCAN", "program": "The DFT code, phono3py 4.13 and FourPhonon 1.3, with our own scripts for the force constants", "known_error": "In our test of r²SCAN near 300 K on 7 crystals with such strongly damped phonons, it was typically a factor of 1.4 from the measured value, and mostly too low."}, "notes": ["The crystal is taken as perfectly ordered, and any mixing of its elements on one kind of site, as in a solid solution, would usually lower the conductivity, and greatly if their masses differ widely.", "The conductivity is a mean over directions, for the perfect lattice as it is at 0 K, whether or not that survives to this temperature.", "The force constants were fitted to the forces in 70 randomly displaced supercells, with Born charges found by perturbation theory with r²SCAN.", "The strongest bonds set the cubic forces' share, which says little of a loosely held atom.", "The carriers' medians are weighted by the heat that each mode carries, and that of the free path needn't be the product of the other two. These medians follow whichever modes still carry the heat, so more scattering can raise them.", "Branches are counted from the lowest at each wavevector.", "The phonons' mesh has 45 wavevectors, and a listed mode's share of the heat is that of all its equivalent wavevectors together. The modes nearest Γ also stand for the longer waves that the mesh misses, so their shares, and those of the lowest frequencies, depend on the mesh. The four-phonon rates are sampled at random, so the lifetime and share of a mode that is scattered mostly that way can be far off.", "Tunnelling between branches is in the conductivity, and is left out of the shares of the heat and of the medians.", "Wavevectors q are in the reciprocal axes of the conventional cell.", "The remaining notes are on the crystal's structure and ground state.", "The gap in r²SCAN is typically 20 to 30% too narrow, by our tests."], "caution": "Some of these results are doubtful; see the notes after them.", "values": {"conductivity_W_per_m_K": 1.8, "conductivity_by_axis_W_per_m_K": {"a": 1.4, "b": 2.2, "c": 1.6}, "principal_conductivities_W_per_m_K": [1.3, 2.1, 2.2], "isotopically_pure_conductivity_W_per_m_K": 1.9, "conductivity_in_100_nm_grains_W_per_m_K": 1.8, "conductivity_by_axis_within_one_100_nm_grain_W_per_m_K": {"a": 1.3, "b": 2.0, "c": 1.6}, "frequency_below_which_heat_is_carried_in_100_nm_grains_cm-1": {"50%": 81, "90%": 696}, "percent_of_heat_by_the_lowest_three_branches_in_100_nm_grains": 48, "lattice_thermal_diffusivity_mm2_per_s": 0.58, "isochoric_heat_capacity_MJ_per_m3_K": 3.17, "heat_carriers": {"median_free_path_nm": 2.8, "median_speed_km_per_s": 2.3, "median_lifetime_ps": 1.7, "percent_of_heat_capacity_that_carries_half_the_heat": 0.73}, "frequency_below_which_heat_is_carried_cm-1": {"50%": 65, "90%": 662}, "percent_of_heat_by_frequency_cm-1": {"0 to 100": 57, "100 to 200": 9, "200 to 300": 7, "300 to 400": 4, "400 to 500": 2, "500 to 600": 7, "600 to 700": 6, "700 to 800": 2, "800 to 900": 2, "over 900": 5}, "percent_of_heat_by_branch": {"1": 26, "2": 21, "3": 6, "4": 1, "5": 2, "6": 0, "7 to 204": 44}, "modes_that_carry_the_most_heat": [{"branch": 1, "at": "q = (0, 1/5, 0)", "equivalent_wavevectors": 2, "frequency_cm-1": 23, "speed_km_per_s": 3.0, "lifetime_ps": 26, "percent_of_heat": 8.9}, {"branch": 2, "at": "q = (0, 1/5, 0)", "equivalent_wavevectors": 2, "frequency_cm-1": 39, "speed_km_per_s": 4.8, "lifetime_ps": 5.9, "percent_of_heat": 5.0}, {"branch": 2, "at": "q = (0, 1/5, 1/3)", "equivalent_wavevectors": 4, "frequency_cm-1": 63, "speed_km_per_s": 3.5, "lifetime_ps": 3.2, "percent_of_heat": 4.8}, {"branch": 1, "at": "q = (1/3, 0, 0)", "equivalent_wavevectors": 2, "frequency_cm-1": 47, "speed_km_per_s": 3.4, "lifetime_ps": 4.5, "percent_of_heat": 3.9}, {"branch": 2, "at": "q = (1/3, 1/5, 0)", "equivalent_wavevectors": 4, "frequency_cm-1": 56, "speed_km_per_s": 3.0, "lifetime_ps": 3.6, "percent_of_heat": 3.8}, {"branch": 1, "at": "q = (1/3, 1/5, 0)", "equivalent_wavevectors": 4, "frequency_cm-1": 53, "speed_km_per_s": 3.0, "lifetime_ps": 3.3, "percent_of_heat": 3.7}, {"branch": 2, "at": "q = (1/3, 0, 0)", "equivalent_wavevectors": 2, "frequency_cm-1": 56, "speed_km_per_s": 4.3, "lifetime_ps": 2.6, "percent_of_heat": 3.6}, {"branch": 3, "at": "q = (0, 1/5, 0)", "equivalent_wavevectors": 2, "frequency_cm-1": 53, "speed_km_per_s": 5.6, "lifetime_ps": 3.0, "percent_of_heat": 3.6}], "heat_capacity_weighted_anharmonic_linewidth_percent_of_frequency": 5.0, "that_linewidth_without_four_phonon_scattering_percent": 2.5, "cubic_forces_at_classical_thermal_displacements_percent_of_harmonic": 17, "four_phonon_percent_of_heat_carrying_phonons_scattering": 22, "tunnelling_percent_of_conductivity": 59}, "structure": {"cell": {"a": 9.81, "b": 8.715, "c": 9.094, "beta": 116.8}, "sites": [["Ca", "4e", 0.2208, 0.1155, 0.4611], ["B", "4e", 0.0824, 0.0254, 0.7641], ["B", "4e", 0.0815, 0.735, 0.3776], ["B", "4e", 0.2167, 0.53, 0.5624], ["B", "4e", 0.3251, 0.5542, 0.2532], ["B", "4e", 0.4433, 0.1199, 0.2808], ["B", "4e", 0.4981, 0.2277, 0.0596], ["O", "4e", 0.0237, 0.6331, 0.2495], ["O", "4e", 0.0509, 0.6124, 0.8504], ["O", "4e", 0.1547, 0.0768, 0.9362], ["O", "4e", 0.169, 0.6822, 0.5344], ["O", "4e", 0.1961, 0.033, 0.6982], ["O", "4e", 0.3189, 0.0064, 0.219], ["O", "4e", 0.3741, 0.6382, 0.3966], ["O", "4e", 0.4048, 0.549, 0.1632], ["O", "4e", 0.4216, 0.2308, 0.1531], ["O", "4e", 0.4302, 0.1902, 0.4192]], "relaxed_in": "r²SCAN", "starting_structure": "a calculated one from the Materials Project"}, "ground_state": {"method": "r²SCAN", "program": "dft", "energy_above_hull_meV_per_atom": 0, "magnetic_order": "none"}, "notes_on_the_results": {"notes": ["The direction of the lowest principal value lies 20° from a.", "The conductivity would be 17% higher without four-phonon scattering, and unchanged in the relaxation-time approximation.", "Our own correction for the longest sound waves, which phono3py's mesh samples poorly, gives 5% of the conductivity.", "The grains' walls are taken to scatter every phonon. The conductivity in grains includes 1.1 W/(m K) of tunnelling, which was calculated again with the walls' scattering added to the modes' widths. The values by axis within one grain include tunnelling.", "Tunnelling isn't calculated again for the mean values without four-phonon scattering and with one isotope of each element, but is held at 1.1 W/(m K).", "By the fitted force constants, the lowest optical mode at Γ is 69 cm⁻¹, with 49% of its kinetic energy on O, 36% on Ca and 15% on B; and the lowest mode of the waves that double the cell, at q = (1/2, 0, 1/2), is 48 cm⁻¹, with 61% of its kinetic energy on O, 23% on B and 16% on Ca. A mode can be low because its atoms are heavy, so these shares needn't show which atom is held most loosely.", "At 600 K its phonons are strongly damped. Heat then also shifts their frequencies, which is left out, and can change the value by a third or more.", "A separate calculation of its harmonic spectrum, by frozen waves, found no imaginary mode at its own wavevectors."]}, "run_times": {"this_property": ["Drawing of randomly displaced supercells: 14 s on 4 vCPUs (AMD EPYC).", "r²SCAN single point, 74 runs: from 13 s (204 atoms, 2 k-points) to 1.9 min (340 atoms, 4 k-points) on 16 vCPUs, summing to 55 min.", "r²SCAN DFPT permittivity and Born charges with their ground state (68 atoms, 16 k-points, further k-points of its own for the field's response): 78 s on 16 vCPUs (Intel Xeon).", "phono3py and FourPhonon, phonon Boltzmann transport with three-phonon scattering and randomly sampled four-phonon processes, after a fit of force constants to given forces (68 atoms, 45 three-phonon q-points): 33 min on 32 vCPUs (Intel Xeon).", "Together these used 32 vCPU-hours."]}}